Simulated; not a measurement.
{"formula": "TaRhSi", "space_group": "P2_1/m", "property": "Bader charges", "method": {"name": "r²SCAN, with Bader's analysis of the density", "program": "our DFT code", "known_error": "In our tests on over 100 crystals, our DFT code's and VASP's mean charges of an element differed by 0.01 e in the median, and by about 0.3 e at most, in perchlorates, where our DFT code's match a calculation with all the electrons."}, "notes": ["Sites are numbered by element in the order of the structure's list, and are given only where an element's atoms differ by 0.05 e or more.", "A Bader charge is not an oxidation state: in a salt it's usually smaller, and in an alloy it also counts how the atoms share the space.", "Our own script averages the atoms' charges, and gives any maximum of the density on a bond between two like atoms of a non-metal or metalloid to those atoms.", "Electrons between the atoms, as in an electride, count as an atom's unless the density has a maximum there.", "The values leave out spin–orbit coupling."], "values": {"mean_charges_e": {"Ta": 1.34, "Rh": -1.12, "Si": -0.22}, "charges_of_unlike_sites_e": {"Ta1": 1.41, "Ta2": 1.3, "Ta3": 1.33, "Rh1": -1.06, "Rh2": -1.15, "Rh3": -1.16, "Si1": -0.09, "Si2": -0.33, "Si3": -0.25}, "mean_basin_volumes_Å3": {"Ta": 13.8, "Rh": 16.8, "Si": 13.0}}, "structure": {"cell": {"a": 6.388, "b": 3.75, "c": 10.929, "beta": 90.41}, "sites": [["Ta", "2e", 0.0184, 0.25, 0.2086], ["Ta", "2e", 0.5292, 0.25, 0.1162], ["Ta", "2e", 0.6493, 0.25, 0.4239], ["Rh", "2e", 0.0135, 0.25, 0.5928], ["Rh", "2e", 0.1455, 0.25, 0.9584], ["Rh", "2e", 0.6343, 0.25, 0.7065], ["Si", "2e", 0.2357, 0.25, 0.4161], ["Si", "2e", 0.2723, 0.25, 0.75], ["Si", "2e", 0.7622, 0.25, 0.9149]], "relaxed_in": "r²SCAN", "starting_structure": "a calculated one from the Alexandria database"}, "ground_state": {"method": "r²SCAN", "program": "our DFT code", "energy_above_hull_meV_per_atom": 38, "magnetic_order": "none"}, "notes_on_the_results": {"notes": ["The remaining notes are on the crystal's structure and ground state.", "The crystal lies 38 meV per atom above another structure of this formula, a measured one (COD 1522285) in space group Pnma."]}, "run_times": {"this_property": ["Our DFT code, r²SCAN single point with Bader charges (18 atoms, 336 k-points): 33 s on 16 vCPUs (Intel Xeon)."]}}